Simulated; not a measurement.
{"formula": "Fr2LiGdI6", "space_group": "Fm-3m", "property": "Mössbauer parameters", "of": {"nucleus": "155Gd"}, "method": {"name": "r²SCAN+rVV10", "program": "dft", "known_error": "In our tests its isomer shifts missed 17 measured ones by 0.02 mm/s on average, of a range of 0.7."}, "notes": ["The parameters are for atoms at rest. Velocities are for the γ ray of 86.5 keV.", "The isomer shift is against a source in SmPd₃, from the density at the nucleus by a straight line that is fitted to the measured shifts of 17 sites. Thirteen of those sites are in closely related silicides, and none is in an oxide.", "The values leave out spin–orbit coupling.", "The remaining notes are on the crystal's structure and ground state.", "Nearly all the compounds of Fr from which the hull is built are copies of like elements' compounds, so a missing competing phase is likelier than usual.", "The gap of a halide in r²SCAN+rVV10 is typically 25 to 35% too narrow, by our tests.", "With spin–orbit coupling a gap in r²SCAN+rVV10 is usually too narrow, so it needn't be nearer the real one than the gap without.", "r²SCAN+rVV10 can choose the wrong magnetic order, or give one to a crystal that really has none."], "caution": "The crystal's structure or ground state is in some doubt; see the notes after the results.", "structure": {"cell": {"a": 11.939}, "sites": [["Fr", "8c", 0.25, 0.25, 0.25], ["Li", "4a", 0, 0, 0], ["Gd", "4b", 0.5, 0.5, 0.5], ["I", "24e", 0.2467, 0, 0]], "relaxed_in": "r²SCAN+rVV10", "starting_structure": "a guess, made by putting other elements into another crystal's structure, with its cell estimated from like compounds, by learned potentials and a fit to DFT's volumes"}, "values": {"sites": {"Gd": {"isomer_shift_mm_per_s": 0.54, "quadrupole_coupling_mm_per_s": 0}}}, "ground_state": {"method": "r²SCAN+rVV10", "program": "dft", "energy_above_hull_meV_per_atom": 0, "magnetic_order": "ferromagnetic", "kind_of_order_is_decided_in_this_method": false}, "notes_on_the_results": {"notes": ["No hyperfine field is given, since in our tests at Eu and Gd its contact part was 3 to 8 times the whole measured field.", "The remaining notes are on the crystal's structure and ground state.", "The magnetic order is undecided, since the lowest states are too close to rank with confidence. The spins lie 8.4 Å or more apart and hardly couple, so they would be paramagnetic at all but the lowest temperatures."]}, "run_times": {"this_property": ["r²SCAN+rVV10 single point with electric field gradients (10 atoms, 128 k-points, spin-polarised): 2.6 min on 4 vCPUs (Intel Xeon)."]}}